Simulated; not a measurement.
{"formula": "Li6CuO4", "space_group": "P4_2/nmc", "property": "refractive index and optical absorption", "method": {"name": "r²SCAN by independent particles, moved to HSE06's gap, without excitons, local fields, phonons or spin–orbit coupling", "program": "dft", "known_error": "We have no test on magnets, and in our tests on 54 other crystals with direct gaps over 1.2 eV, it missed the refractive index measured below the gap by 3% on average."}, "notes": ["The onsets share the error of HSE06's gap. In our tests on nine magnetic oxides of copper, HSE06's gap was always wider than the measured one, by 1.4 eV on average.", "Coordinates of k are in the reciprocal axes of the conventional cell.", "The remaining notes are on the crystal's structure and ground state.", "r²SCAN can choose the wrong magnetic order, or give one to a crystal that really has none."], "caution": "Some of these results are doubtful; see the notes after them.", "structure": {"origin_choice": 2, "cell": {"a": 6.543, "c": 4.522}, "sites": [["Li", "4d", 0.25, 0.25, 0.1861], ["Li", "8f", 0.5318, 0.4682, 0.25], ["Cu", "2a", 0.75, 0.25, 0.75], ["O", "8g", 0.25, 0.0172, 0.447]], "relaxed_in": "r²SCAN", "starting_structure": "a calculated one from the Materials Project"}, "values": {"refractive_index_at_long_wavelengths": 1.72, "electronic_permittivity": 2.95, "refractive_index_at_589_nm": 1.76, "refractive_index_at_589_nm_by_polarisation": {"across c": 1.78, "along c": 1.71}, "birefringence_at_long_wavelengths": 0.053, "birefringence_at_589_nm": 0.07, "abbe_number": 18, "onset_of_direct_absorption_at_1_per_μm_eV": 3.27, "onset_above_band_gap_eV": 0.01, "onset_of_direct_absorption_at_10_per_μm_eV": 3.29, "direct_absorption_at_589_nm_per_μm": 0, "efficiency_of_an_ideal_solar_cell_0.5_μm_thick_by_direct_absorption_percent": 2.4}, "ground_state": {"method": "r²SCAN", "program": "dft", "energy_above_hull_meV_per_atom": 55, "magnetic_order": "ferromagnetic", "kind_of_order_is_decided_in_this_method": false}, "notes_on_the_results": {"notes": ["Every transition is moved up by 2.29 eV, which makes the least direct gap 3.27 eV, as in HSE06. That is also its band gap.", "The transition across r²SCAN's least direct gap, at a point near k = (0, 0, 0.13), is weak: its Kane energy 2|p|²/m is 0.10 eV, as a mean over polarisations (0.14 across c and 0.00 along c). That is summed over the 2 transitions within about 0.03 eV of the lowest. The first transition at that point whose mean Kane energy is 1 eV or more lies 3.02 eV higher. But absorption is strong just above that gap, so the transition across the least direct gap doesn't describe the edge.", "Some polarisation reaches 1 per μm at 3.27 eV, and at 3.47 eV all of them do, a spread of 0.19 eV. By axis, it is first reached at 3.27 eV across c and 3.47 eV along c.", "Up to 10 eV, the mean ε₂, smoothed by 0.1 eV, has peaks of 1.0 at 3.4 eV, 1.7 at 5.2 eV, 1.6 at 6.6 eV and 1.3 at 7.9 eV.", "The shift exceeds the gap that it corrects, so the strength of the absorption near the edge is uncertain. Where that absorption is strong, the index is uncertain too, even at long wavelengths. In a magnet one shift for all transitions is crude, and those within an ion's own shell, which colour many such crystals, are missing.", "The remaining notes are on the crystal's structure and ground state.", "The magnetic order is undecided, since the lowest states are too close to rank with confidence.", "The gap depends on the order: in r²SCAN and on the same k-points, another state, with opposed spins and no net moment, has a gap that is 0.09 eV wider.", "Without a U, the gap in r²SCAN of a compound with moments on an open d shell can be several times too narrow."]}, "run_times": {"this_property": ["HSE06 single point with band energies (22 atoms, 54 k-points, bands at 9 k-points, spin-polarised): 30 s on 16 vCPUs (Intel Xeon).", "r²SCAN single point with independent-particle optics (22 atoms, 192 k-points, 96-point k-mesh for the optics, 113 bands, k·p interpolation between the k-points, spin-polarised): 26 s on 16 vCPUs (Intel Xeon).", "r²SCAN single point with independent-particle optics (22 atoms, 192 k-points, 1 k-point for the optics, 27 empty bands, spin-polarised): 17 s on 16 vCPUs (Intel Xeon).", "Together these used 19 vCPU-minutes."]}}